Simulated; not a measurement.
{"material": "amorphous Ge₃₃Te₄₇Se₂₀", "nominal_atomic_percent": {"Ge": 33.0, "Se": 20.0, "Te": 47.0}, "how_its_cells_were_made": "A learned potential (a NEP) cooled 6 melts of about 100 atoms (starting temperature 1200 K) at 0.7 K/ps, under 0.3 GPa, and another, PET-MAD, annealed them. VASP, in r²SCAN+rVV10 without spin, then relaxed each glass's atoms and volume at 0 K. The melts were cooled under a load, which was chosen to bring six trial glasses near their measured densities. So fast a quench leaves more disorder than a real glass has, and the composition may really crystallise or unmix.", "cell": "Number 4 of 6. One cell's values scatter about the glass's.", "atoms_in_the_cell": {"Ge": 33, "Se": 20, "Te": 47}, "structure": {"method": "A learned potential's quench, last relaxed in r²SCAN+rVV10 by our DFT code.", "cubic_cell_side_angstrom": 14.834, "positions_angstrom": {"Ge": [[4.98, 13.9, 13.69], [8.25, 9.82, 5.15], [6.0, 7.5, 12.25], [8.9, 12.62, 11.15], [14.15, 1.2, 10.43], [12.8, 5.71, 0.08], [12.25, 8.21, 12.37], [12.68, 0.86, 13.82], [10.27, 4.76, 3.5], [3.04, 11.46, 1.01], [11.44, 11.41, 6.98], [0.9, 11.67, 4.82], [3.02, 3.48, 2.18], [13.64, 13.54, 10.3], [4.39, 9.27, 4.48], [4.8, 0.19, 2.53], [9.27, 5.32, 7.52], [1.98, 3.66, 9.86], [6.53, 13.2, 10.48], [12.51, 11.26, 10.24], [4.64, 7.59, 0.79], [2.05, 9.7, 7.43], [1.03, 12.78, 13.2], [6.92, 10.59, 13.36], [8.91, 2.33, 5.9], [11.81, 7.56, 1.29], [2.43, 14.7, 3.41], [5.34, 11.55, 7.18], [10.74, 3.32, 1.46], [0.94, 6.55, 8.65], [11.89, 10.36, 3.58], [12.44, 0.78, 7.33], [5.54, 4.09, 10.93]], "Se": [[13.8, 13.73, 7.86], [1.4, 1.42, 9.23], [10.14, 10.85, 10.11], [1.3, 1.89, 2.73], [1.81, 8.46, 9.6], [7.47, 5.85, 6.11], [12.47, 2.35, 9.14], [4.63, 11.62, 4.88], [14.0, 6.84, 13.24], [13.22, 10.21, 8.24], [13.69, 10.02, 11.89], [3.39, 3.55, 11.78], [0.11, 5.05, 10.33], [8.62, 12.3, 13.49], [7.58, 9.16, 11.57], [3.71, 8.07, 6.34], [1.38, 10.65, 14.18], [9.95, 6.96, 2.64], [3.74, 11.04, 8.75], [10.89, 4.47, 14.2]], "Te": [[2.74, 9.09, 2.42], [4.84, 2.21, 0.86], [10.76, 8.98, 5.57], [4.82, 11.78, 12.06], [7.12, 3.65, 12.99], [12.55, 1.41, 1.55], [3.76, 8.36, 13.18], [9.78, 7.57, 8.75], [6.18, 0.55, 11.89], [6.46, 2.63, 8.93], [8.59, 12.16, 4.09], [14.42, 2.45, 12.71], [12.96, 12.37, 4.83], [11.17, 4.18, 6.01], [1.79, 14.08, 5.82], [9.71, 0.75, 3.88], [14.48, 3.98, 1.03], [0.16, 5.48, 4.81], [0.5, 3.26, 6.39], [6.15, 0.72, 4.73], [9.02, 3.44, 9.35], [0.99, 12.83, 2.3], [4.11, 4.49, 4.31], [1.22, 12.57, 10.62], [10.51, 8.8, 14.23], [3.93, 2.11, 5.68], [6.31, 13.44, 1.1], [13.27, 13.17, 13.69], [2.13, 5.37, 0.64], [2.88, 4.95, 7.77], [2.54, 14.72, 14.21], [10.07, 14.73, 6.88], [6.69, 8.15, 3.74], [14.05, 7.17, 6.76], [10.15, 0.9, 13.17], [7.69, 4.27, 3.85], [13.7, 8.9, 2.46], [10.02, 11.2, 1.95], [6.13, 13.91, 7.98], [7.35, 9.91, 7.55], [13.4, 1.64, 5.09], [5.8, 6.42, 9.94], [11.81, 6.56, 10.37], [10.24, 14.79, 10.61], [7.19, 6.17, 14.19], [8.44, 2.17, 1.64], [6.66, 9.49, 0.96]]}}, "density": {"method": "The volume that VASP's r²SCAN+rVV10 gave after the learned potential's quench.", "known_error": "It was about 4% under the measured density in 32 chalcogenide glasses and films.", "g_per_cm3": 5.07}, "thermal_conductivity": {"method": "Calculated by the harmonic theory of Allen and Feldman, in r²SCAN+rVV10 without spin, by our plane-wave PAW DFT code. That relaxed the cell's atoms again at its volume, to 0.003 eV/Å, and found its force constants by perturbation theory, at 300 eV and Γ. They were interpolated to 4×4×4 wavevectors, with the long-ranged forces of the Born charges. A mode's diffusivity sums its couplings to the others by the heat flux, and we gave that sum's delta function a Gaussian's standard deviation of 0.32 meV, which is four spacings of the lower half of the modes. The modes have Bose–Einstein statistics, and the structure is frozen at every temperature. Anharmonicity, the long free paths of sound waves, any electrons' heat and a film's interfaces are left out.", "known_error": "It usually reads low, and it failed its check on changes. For about 35 chalcogenide glasses and films at room temperature, it gave a median of about 0.75 of the measured value, and 0.6 to 1.15 for eight in ten. Most bulk selenides read about 0.7, as did Ge₂Sb₂Te₅, the best-measured film, while one laboratory's films and two Te-rich glasses mostly read high. It followed the changes among bulk Ge–Ga–Se glasses, but among like tellurides it did worse than assuming none. Other temperatures are unchecked, and many such glasses soften or crystallise below 600 K.", "at_300_k_w_per_m_k": 0.132, "along_x_y_and_z_at_300_k_w_per_m_k": [0.117, 0.128, 0.151], "by_temperature_w_per_m_k": {"100 K": 0.123, "150 K": 0.128, "200 K": 0.13, "250 K": 0.131, "300 K": 0.132, "400 K": 0.132, "500 K": 0.133, "600 K": 0.133}}, "dielectric_response": {"method": "Perturbation theory in r²SCAN+rVV10 by our DFT code, on one shifted k-point, with the ions' part from the harmonic modes at Γ. One soft mode can dominate that part in a cell.", "known_error": "These weren't checked against measurements, and defect levels in a quenched cell's gap can inflate them. In 99 chalcogenide cells the electronic constant was a median 6% above that of a method in VASP, and the static one 9%. In this cell, the program warned that the k-points may be too few for this response.", "electronic_dielectric_constant": 12.0, "static_dielectric_constant": 18.0, "mean_born_charges_e": {"Ge": 2.13, "Se": -1.86, "Te": -0.71}}, "run_times": ["r²SCAN+rVV10 relaxation, perturbation theory with a field and Allen–Feldman sums in our DFT code (100 atoms): 2,842 s on 16 vCPUs (AMD EPYC)."]}